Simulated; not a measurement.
{"formula": "SmAuGe", "space_group": "P6_3mc", "property": "band gap", "method": {"name": "HSE06, without phonons or spin–orbit coupling", "program": "our DFT code", "known_error": "In our tests HSE06 closed several narrow gaps, of up to 0.3 eV, and an optical one of 0.75 eV. A zero can also be false where the real crystal has a lower symmetry."}, "notes": ["The remaining notes are on the crystal's structure and ground state.", "Sm is calculated as trivalent, with its 4f electrons held in the core, so their moment and levels are left out. Its PAW file is pslibrary's, regenerated with an added f projector that was set by agreement with VASP.", "The ground state's values with spin–orbit coupling are our DFT code's without it, plus the changes that VASP finds in r²SCAN, since our DFT code can't add it with our PAW files that hold 4f electrons in the core."], "caution": "The crystal's structure or ground state is in some doubt; see the notes after the results.", "values": {"band_gap_eV": 0.0}, "structure": {"cell": {"a": 4.435, "c": 7.713}, "sites": [["Sm", "2a", 0, 0, 0], ["Au", "2b", "1/3", "2/3", 0.2269], ["Ge", "2b", "1/3", "2/3", 0.7843]], "relaxed_in": "r²SCAN", "starting_structure": "a calculated one from the Materials Project"}, "ground_state": {"method": "r²SCAN", "program": "our DFT code", "energy_above_hull_meV_per_atom": 0, "band_gap_eV": 0.0, "band_gap_with_spin_orbit_eV": 0.0, "magnetic_order_without_4f_moments": "none"}, "notes_on_the_results": {"notes": ["The remaining notes are on the crystal's structure and ground state.", "Learned potentials relaxed some other structures of this formula and put them higher, and DFT didn't calculate them, so one may still be lower."]}, "run_times": {"this_property": ["Our DFT code, HSE06 single point with band energies (6 atoms, 144 k-points, bands at 5 k-points): 79 s on 16 vCPUs (AMD EPYC)."]}}